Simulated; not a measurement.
{"formula": "Ca3Pd3Au", "space_group": "Cmcm", "property": "electric field gradients and quadrupole couplings", "method": {"name": "r²SCAN", "program": "our DFT code", "known_error": "These runs use's own PAW data, which differ from the ground state's."}, "notes": ["The gradients are for atoms at rest. Vzz is the tensor's principal value of largest size. A coupling is the size of eQVzz/h, for the isotope's tabulated quadrupole moment Q (Stone, IAEA, INDC(NDS)-0833, 2021). A site's number counts its element's sites in the structure's order.", "Spin–orbit coupling is left out, which can move the gradients at and beside Au. In our tests it moved some heavy elements' by next to nothing, and Bi's in Bi₂Se₃ by over half."], "caution": "Some of these results are doubtful; see the notes after them.", "structure": {"cell": {"a": 4.331, "b": 10.283, "c": 13.991}, "sites": [["Ca", "4c", 0, 0.0232, 0.25], ["Ca", "8f", 0, 0.3027, 0.0996], ["Pd", "4c", 0, 0.7394, 0.25], ["Pd", "8f", 0, 0.4079, 0.5949], ["Au", "4a", 0, 0, 0]], "relaxed_in": "r²SCAN", "starting_structure": "a calculated one from the Alexandria database"}, "values": {"sites": {"Ca1": {"Vzz_1e21_V_per_m2": 0.21, "asymmetry": 0.36, "isotope": "43Ca", "quadrupole_coupling_size_MHz": 0.207, "highest_NQR_line_MHz": 0.044}, "Ca2": {"Vzz_1e21_V_per_m2": 2.26, "asymmetry": 0.8, "isotope": "43Ca", "quadrupole_coupling_size_MHz": 2.23, "highest_NQR_line_MHz": 0.445}, "Pd1": {"Vzz_1e21_V_per_m2": -9.23, "asymmetry": 0.27, "isotope": "105Pd", "quadrupole_coupling_size_MHz": 147, "highest_NQR_line_MHz": 43.6}, "Pd2": {"Vzz_1e21_V_per_m2": 12.0, "asymmetry": 0.25, "isotope": "105Pd", "quadrupole_coupling_size_MHz": 192, "highest_NQR_line_MHz": 56.8}, "Au": {"Vzz_1e21_V_per_m2": 28.3, "asymmetry": 0.41, "Vzz_axis": "at 89° to its shortest bond (to Pd)", "isotope": "197Au", "quadrupole_coupling_size_MHz": 374, "highest_NQR_line_MHz": 192}}}, "ground_state": {"method": "r²SCAN", "program": "our DFT code", "energy_above_hull_meV_per_atom": 44, "magnetic_order": "none"}, "notes_on_the_results": {"notes": ["By Löwdin's projections in our DFT code, Au's d orbitals hold 9.71 electrons, and dxy + dx²−y² − (dxz + dyz)/2 − dz² is −0.03, with z along the axis of Vzz. These counts move charge from anions to cations, so they compare only between sites with like neighbours, and to about 0.03 electron. A positive imbalance makes Vzz more positive, but uneven p orbitals, which aren't counted, often outweigh it.", "The gradient at Pd1 and Pd2 is what is left of large parts that cancel. In our repeats of gradients over 0.3 × 10²¹ V/m² that passed our other checks, our DFT code's and VASP's sizes differed by over a quarter at 3 of 36 sites of Pd.", "The gradient at Au is less sure than the known error says. Those of linear gold(I) were 11 to 38% too small, and those of square-planar gold(III) up to 1.9 mm/s off, most of all where the measured one is near zero.", "At Ca1, Ca2, Pd1 and Pd2, a coarser mesh of k-points may change the gradient by up to a quarter, or by 0.04 × 10²¹ V/m² where it is small.", "Where the asymmetry is near 1, Vzz's sign and axis say little."]}, "run_times": {"this_property": ["Our DFT code, r²SCAN single point with electric field gradients (14 atoms, 768 k-points): 3.2 min on 4 vCPUs (Intel Xeon).", "Our DFT code, r²SCAN single point with electric field gradients on a coarser k-mesh as a check (14 atoms, 288 k-points): 98 s on 4 vCPUs (Intel Xeon).", "Our DFT code, r²SCAN single point (14 atoms, 288 k-points): 30 s on 16 vCPUs (Intel Xeon).", "Together these used 27 vCPU-minutes."]}}